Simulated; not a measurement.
{"formula": "Ta4Nb5Rh2", "space_group": "C2/m", "property": "orbital make-up of the electronic states", "method": {"name": "r²SCAN, with Löwdin's projections of the states", "program": "our DFT code", "known_error": "In our tests on 61 crystals, our DFT code and VASP agreed within 0.05 eV on a centre and 1 point on a share nine times in ten, but another choice of orbitals often changes a share by 10 to 60% of itself, and typically moves a centre by 0.1 eV, or by 0.3 for an early metal's d and 0.7 for a metal's p."}, "notes": ["Our DFT code projects the states on free atoms' orbitals, made orthogonal by Löwdin's method, and our own script averages over energy, so counts and shares are approximate.", "A shell's centre is the mean energy of the middle 80% of its filled states, over all its element's atoms, and its marks are the means around their 10% and 90% points. Its count includes its share of the bonds, so a formally empty shell has one too.", "Energies are from the Fermi level, and states are counted down to −12 eV, or −17 for Ta 5d and Nb 4d. A shell may have gaps between its marks, so its centre is a mean and needn't be a level. Weight in a distant band can pull a mark far out, and the centre too.", "Densities of states are of both spins, and are converged to about 5%, except beside narrow peaks and in dips. Those at the Fermi level are averaged over about 0.1 eV, so beside a steep edge they take in its tail.", "The rest of the states lies in shells that aren't named, such as most elements' outer s, or in no orbital, as between the atoms. Most metals' empty p shells aren't projected on, so their neighbours' counts and shares take in part of that weight.", "These states are calculated without spin–orbit coupling, which would split Ta 5d."], "values": {"filled_shells": {"Ta 5d": {"electrons_per_atom": 3.9, "centre_eV": -2.19, "lower_mark_eV": -4.4, "upper_mark_eV": -0.6}, "Nb 4d": {"electrons_per_atom": 4.2, "centre_eV": -2.09, "lower_mark_eV": -4.1, "upper_mark_eV": -0.6}, "Rh 4d": {"electrons_per_atom": 8.2, "centre_eV": -3.39, "lower_mark_eV": -4.7, "upper_mark_eV": -1.4}}, "states_at_the_fermi_level_per_eV_per_atom": 0.59, "mean_states_per_eV_per_atom_in_ranges_from_the_fermi_level": {"−1.5 to 0 eV": 1.08, "−0.3 to 0 eV": 0.69, "0 to 0.3 eV": 0.55, "0 to 1.5 eV": 0.86}, "shares_at_the_fermi_level_percent": {"Nb 4d": 43, "Ta 5d": 32, "Rh 4d": 11, "the rest": 15}, "states_at_the_fermi_level_per_eV_per_atom_of_its_element": {"Ta 5d": 0.52, "Nb 4d": 0.55, "Rh 4d": 0.35}}, "structure": {"cell": {"a": 16.416, "b": 3.304, "c": 7.214, "beta": 104.95}, "sites": [["Ta", "4i", 0.182, 0, 0.9052], ["Ta", "4i", 0.4554, 0, 0.2799], ["Nb", "2a", 0, 0, 0], ["Nb", "4i", 0.2731, 0, 0.367], ["Nb", "4i", 0.3669, 0, 0.8214], ["Rh", "4i", 0.0888, 0, 0.4557]], "relaxed_in": "r²SCAN", "starting_structure": "a calculated one from the Alexandria database"}, "ground_state": {"method": "r²SCAN", "program": "our DFT code", "energy_above_hull_meV_per_atom": 32, "magnetic_order": "none"}, "notes_on_the_results": {"notes": ["Within 1.5 eV of the Fermi level the density of states, per eV and atom and averaged over about 0.1 eV, is highest (1.45) at −1.25 eV. It stays above half of that from −2.48 to −0.18 eV, which reaches beyond those 1.5 eV. Within 1.5 eV of the Fermi level it is lowest (0.53) at +0.15 eV."]}, "run_times": {"this_property": ["Our DFT code, r²SCAN single point with density of states (11 atoms, 605 k-points, 4,000-point k-mesh for the density of states): 2.6 min on 16 vCPUs (Intel Xeon)."]}}